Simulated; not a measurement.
{"formula": "LaAu4", "space_group": "I4/mmm", "property": "orbital make-up of the electronic states", "method": {"name": "r²SCAN, with Löwdin's projections of the states", "program": "our DFT code", "known_error": "In our tests on 61 crystals, our DFT code and VASP agreed within 0.05 eV on a centre and 1 point on a share nine times in ten, but another choice of orbitals often changes a share by 10 to 60% of itself, and typically moves a centre by 0.1 eV, or by 0.3 for an early metal's d and 0.7 for a metal's p."}, "notes": ["Our DFT code projects the states on free atoms' orbitals, made orthogonal by Löwdin's method, and our own script averages over energy, so counts and shares are approximate.", "A shell's centre is the mean energy of the middle 80% of its filled states, over all its element's atoms, and its marks are the means around their 10% and 90% points. Its count includes its share of the bonds, so a formally empty shell has one too.", "Energies are from the Fermi level, and states are counted down to −12 eV, or −17 for La 5d. A shell may have gaps between its marks, so its centre is a mean and needn't be a level. Weight in a distant band can pull a mark far out, and the centre too.", "Densities of states are of both spins, and are converged to about 5%, except beside narrow peaks and in dips. Those at the Fermi level are averaged over about 0.1 eV, so beside a steep edge they take in its tail.", "The d shell of La is wide enough to take in part of the neighbours' states, so its weight in the filled states and at the Fermi level can be too high.", "The f shell of La is empty in the free atom, so its count is mixed in from other states, and its weight in the filled states and at the Fermi level depends much on the projection.", "These states are calculated without spin–orbit coupling, which would split Au 5d."], "caution": "Some of these results are doubtful; see the notes after them.", "structure": {"cell": {"a": 6.648, "c": 4.921}, "sites": [["La", "2a", 0, 0, 0], ["Au", "8j", 0.2014, 0.5, 0]], "relaxed_in": "r²SCAN", "starting_structure": "a calculated one from the Open Quantum Materials Database"}, "values": {"filled_shells": {"La 5d": {"electrons_per_atom": 2.2, "centre_eV": -3.14, "lower_mark_eV": -6.2, "upper_mark_eV": -0.4}, "La 4f": {"electrons_per_atom": 0.2, "centre_eV": -2.77, "lower_mark_eV": -5.6, "upper_mark_eV": -0.3}, "Au 5d": {"electrons_per_atom": 9.7, "centre_eV": -4.39, "lower_mark_eV": -5.9, "upper_mark_eV": -2.7}}, "states_at_the_fermi_level_per_eV_per_atom": 0.3, "mean_states_per_eV_per_atom_in_ranges_from_the_fermi_level": {"−1.5 to 0 eV": 0.32, "−0.3 to 0 eV": 0.3, "0 to 0.3 eV": 0.33, "0 to 1.5 eV": 0.49}, "shares_at_the_fermi_level_percent": {"La 5d": 36, "Au 5d": 15, "La 4f": 5, "the rest": 44}, "states_at_the_fermi_level_per_eV_per_atom_of_its_element": {"La 5d": 0.54, "La 4f": 0.079, "Au 5d": 0.055}}, "ground_state": {"method": "r²SCAN", "program": "our DFT code", "energy_above_hull_meV_per_atom": 31, "magnetic_order": "none"}, "notes_on_the_results": {"notes": ["Within 1.5 eV of the Fermi level the density of states, per eV and atom and averaged over about 0.1 eV, is highest (0.61) at +0.70 eV. Within 1.5 eV of the Fermi level it is lowest (0.29) at the lower end of that range.", "The rest of the states lies in shells that aren't named, such as most elements' outer s, or in no orbital, as between the atoms. At the Fermi level it is so large that the named shells are a poor description. Most metals' empty p shells aren't projected on, so their neighbours' counts and shares take in part of that weight.", "The remaining notes are on the crystal's structure and ground state.", "The crystal's relaxation began in space group I4/m with 5 atoms in the primitive cell, and ended within 0.03 Å of the higher symmetry of space group I4/mmm."]}, "run_times": {"this_property": ["Our DFT code, r²SCAN single point with density of states (5 atoms, 9×9×9 k-mesh, 17×17×17 k-mesh for the density of states): 17 s on 16 vCPUs (AMD EPYC)."]}}